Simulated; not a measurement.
{"molecule": "InH2(OH2)", "what": "The cross section and rate for the ionisation of aquadihydridoindium by electrons, with its polarisability, in the gas", "formula": "H4InO", "ligands": {"OH2": "aqua"}, "about": "Each species is calculated as one molecule in vacuum, in its lowest form found. Molecules are chosen to fill series, and some have never been made.", "series": ["The ions of MH2(OH2), in the gas", "The ions of In(OH2)X2, in the gas", "The ions of InH2L (L neutral), in the gas", "The ions of InHₙ(OH2), in the gas"], "method": {"structure": "The lowest form found of the neutral, a doublet, from starts that the learned potential OrbMol-v2 proposed. It was relaxed in ωB97X-D3(BJ), in PySCF.", "cross_section": "The binary-encounter-Bethe (BEB) model of Kim and Rudd (Phys. Rev. A 50, 3954), a formula with no fitted constant, on the binding and kinetic energies of Hartree–Fock orbitals from PySCF 2.15.1. Those are in def2-TZVP. The level with the largest share (100%) of the orbital that ωB97X-D3(BJ)'s ion lacks is moved to ωB97M-V's vertical ionisation energy, as is any that lies above that, and the others keep Hartree–Fock's energies, which are often too deep. The rates depend strongly on those levels, so they're rougher than the peak. It's the total over all the ions that a collision gives, but leaves out excitation followed by autoionisation. Orbitals of like energies are listed together. Atoms beyond Ne have that basis uncontracted, and SBKJC core potentials, after Huo and Kim (Chem. Phys. Lett. 319, 576). Ionisation from those cores is left out.", "on_G₀W₀'s_levels": "The same sum, on ωB97X-D3(BJ)'s orbitals in that basis, with their binding energies from PySCF's G₀W₀ (density-fitted, by analytic continuation), and with no level moved. Each estimates a band of the photoelectron spectrum, without spin–orbit coupling, though beyond about 20 eV a real band often breaks up into satellites. Levels that DFT puts deeper than 40 eV only keep DFT's energies, and are marked so. A level's make-up is Löwdin's, in the free atoms' orbitals. Each spin has levels of its own, which only roughly stand for the ion's multiplets.", "dipole_and_polarisability": "ωB97M-V without its VV10 term, in PySCF, with all electrons in x2c-TZVPPall and diffuse functions. The polarisability is the electronic part alone, from the dipole in small static fields."}, "checks_against_measurements": ["On 13 measured peak cross sections of main-group molecules (etchants, CO2 and halides of Si, Ga, Ge and Sn), BEB on Hartree–Fock's levels is off by a mean of 1.54 Å² (20.6%), and it misses the limits that were set beforehand (20% in values, 50% in their differences, and 85% of those with the right sign). Its mean signed error is -9.8%, and its largest is 3.71 Å². Its differences between related molecules are 38% off, and 10 of the 11 that are clearly not zero have the right sign. On those 13, BEB on G₀W₀'s levels is off by 22.7%, and misses the limits too. On 7 more (alcohols, oxides of nitrogen and C2H2), which are too few to judge, the two are off by 12.5% and 20.6%, or 16.1% and 19.5% with a rough value for SiMe4.", "The rates, and the cross sections away from the peak, aren't checked.", "On 240 measured photoelectron bands up to 20 eV, of 50 small closed-shell molecules with no metal (matched in order), G₀W₀ is off by a mean of 0.24 eV (1.6%) and at most 1.0 eV, which passes the limit of 3% that was set beforehand. On 58 measured first bands of closed shells, many with heavy atoms, G₀W₀ is off by a mean of 0.15 eV (1.3%) and at most 0.5 eV, which passes the limit of 3% that was set beforehand. Radicals' aren't checked.", "On 16 measured polarisabilities (of hydrides, halides, three metallocenes and OsO4), ωB97M-V is off by a mean of 0.31 Å³ (3.6%), which passes the limit of 6% that was set beforehand, as do its trends. It had no case like this one, so this counts as unchecked."], "vertical_ionisation_energy_eV": {"ωB97M-V": 6.94, "PBE0-D3(BJ)": 6.97, "r²SCAN-D4": 7.06, "B2GP-PLYP-D3(BJ)": 6.95, "CCSD(T)": 6.93}, "Hartree–Fock_orbitals_[binding_eV,kinetic_eV,electrons]": [[7.1, 15.4, 1, "moved to the ionisation energy"], [10.1, 17.4, 1], [10.8, 17.6, 1], [12.7, 23.4, 1], [13.6, 27.6, 1], [16.0, 54.7, 2], [17.8, 55.6, 2], [21.1, 49.2, 2], [27.2, 122.1, 10], [38.4, 71.4, 2], [96.7, 89.6, 6], [144.0, 59.7, 2], [561.2, 794.4, 2]], "BEB_cross_section_Å²": {"8 eV": 0.26, "10 eV": 0.728, "12 eV": 1.36, "15 eV": 2.37, "20 eV": 3.84, "30 eV": 5.75, "50 eV": 7.34, "70 eV": 7.64, "100 eV": 7.4, "200 eV": 6.02, "500 eV": 3.7, "1000 eV": 2.3}, "its_peak": {"eV": 71, "Å²": 7.64}, "BEB_rate_coefficient_for_Maxwellian_electrons_m³_per_s": {"kT = 2 eV": {"value": 8.4e-16, "with_the_methods'_highest_and_lowest_ionisation_energies": [7.8e-16, 8.5e-16]}, "kT = 3 eV": {"value": 4e-15, "with_the_methods'_highest_and_lowest_ionisation_energies": [3.8e-15, 4.1e-15]}, "kT = 5 eV": {"value": 1.7e-14, "with_the_methods'_highest_and_lowest_ionisation_energies": [1.7e-14, 1.7e-14]}, "kT = 10 eV": {"value": 6.6e-14, "with_the_methods'_highest_and_lowest_ionisation_energies": [6.5e-14, 6.6e-14]}}, "on_G₀W₀'s_levels": {"G₀W₀_levels_[binding_eV,kinetic_eV,electrons,make-up]": [[7.0, 16.9, 1, "55% In 5p, 22% In 5s"], [9.8, 18.2, 1, "65% H 1s, 30% In 5p"], [10.3, 18.6, 1, "68% H 1s, 27% In 5p"], [12.3, 36.8, 1, "35% O 2p, 31% H 1s"], [12.8, 43.7, 1, "50% O 2p, 23% H 1s"], [14.5, 45.9, 2, "64% O 2p"], [16.3, 53.0, 2, "73% O 2p"], [20.2, 50.4, 2, "69% O 2p, 28% H 1s"], [23.9, 120.6, 9, "99% In 4d"], [24.1, 119.5, 1, "98% In 4d"], [33.8, 71.9, 2, "70% O 2s, 25% H 1s"], [84.4, 89.9, 6, "100% In 4p", "DFT's"], [127.6, 60.5, 2, "99% In 4s", "DFT's"], [524.5, 793.8, 2, "100% O 1s", "DFT's"]], "BEB_cross_section_Å²": {"8 eV": 0.229, "10 eV": 0.693, "12 eV": 1.38, "15 eV": 2.45, "20 eV": 4.03, "30 eV": 6.19, "50 eV": 7.96, "70 eV": 8.31, "100 eV": 8.08, "200 eV": 6.6, "500 eV": 4.06, "1000 eV": 2.52}, "its_peak": {"eV": 72, "Å²": 8.31}, "BEB_rate_coefficient_for_Maxwellian_electrons_m³_per_s": {"kT = 2 eV": 8.2e-16, "kT = 3 eV": 4.1e-15, "kT = 5 eV": 1.8e-14, "kT = 10 eV": 7e-14}, "agreement": "Its first level, at 7.00 eV, is 1% above ωB97M-V's vertical ionisation energy. Its peak is 9% above that on Hartree–Fock's levels, and its rate at kT = 3 eV is 1% above theirs."}, "in_ωB97M-V": {"dipole_moment_D": 2.94, "mean_polarisability_Å³": 8.85}, "atoms_in_ωB97X-D3(BJ)_Å": "In 0.000 0.000 0.000; H -0.237 1.223 1.243; H 1.553 -0.108 -0.821; O -0.706 1.701 -1.703; H -0.875 2.534 -1.248; H 0.032 1.862 -2.302", "run_times": ["ωB97X-D3(BJ) relaxations of a neutral species, with its vibrations, and its single points in four functionals and with spin–orbit coupling, and its ions at that structure, its Hartree–Fock orbitals and its dipole in small fields, in PySCF (6 atoms): 172 s on 4 vCPUs (AMD EPYC).", "ωB97X-D3(BJ) single points of a neutral and its cation, with the neutral's Hartree–Fock orbitals and G0W0 levels, in PySCF (6 atoms): 22 s on 4 vCPUs (Intel Xeon)."]}